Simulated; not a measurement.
{"material": "amorphous Ta₅₀Ti₅₀ oxide", "family": "optical oxide films and glasses", "design": {"base": "Ti", "second": "Ta", "second_percent": 50, "third": null, "third_percent": 0, "fourth": null, "fourth_percent": 0}, "nominal_atomic_percent": {"O": 69.23, "Ta": 15.38, "Ti": 15.38}, "method": "One cell of this glass, which learned potentials quenched from the melt and DFT then relaxed. One cell's values scatter about the glass's. Springs kept the hot anions from pairing. So fast a quench leaves more disorder than a real glass has, and the composition may really crystallise or unmix. VASP then calculated the cells in r²SCAN+rVV10 at one k-point, without spin. A cell counts as relaxed if no force is over 0.15 eV/Å. A learned potential proposes how the ions follow a strain or a field, and directions in which it slides are pinned. That can leave one cell's modulus a fifth too high. The moduli are Voigt's averages, an upper bound. Neighbours are counted within 1.32 times the cation's usual distance to its three nearest anions, and their means are over the cations. The mean bond length averages each kind of bond's median. The formation energy is from the elements' crystals and molecules, whose runs had their own cutoff and k-meshes, with no correction. The electrons' responses are plain r²SCAN's. The spectrum is of independent electrons on a finer mesh, with the empty bands raised by HSE06's shift. Tauc's line is fitted where α is 30,000 to 200,000 per cm, and no gap is given where it ends well below the cells' lowest transitions. The index is at 633 nm, from ε∞ in a finite field, with that spectrum's dispersion.", "check_against_measurements": {"summary": "Against measurements on dense films and bulk glasses of oxides and oxynitrides, this method's mean error, and its root-mean-square error in a change, were: density 1% low and 5% (45 cases); Young's modulus 18% low and 21% (29 cases); index 1% high and 3% (34 cases); dielectric constant κ 3% low and 37% (76 cases); Tauc gap 13% low and 23% (31 cases, and 1 with no value). Over amorphous materials of all sorts, they were 1% high and 2% for 50 bond lengths, and 1% high and 13% for 53 coordination numbers. No formation energy or thermal conductivity was compared.", "properties": {"density": {"bar": "met", "least_change_taken_as_resolved": "12%"}, "Young's modulus": {"bar": "missed, with an error in a change of 21% (23% among films), against a bar of 11% and 64% for predicting no change", "least_change_taken_as_resolved": "26%"}, "refractive index": {"bar": "missed, with an error in a change of 4.1% among films, against a bar of 3.5% and 19% for predicting no change", "least_change_taken_as_resolved": "7%"}, "dielectric constant κ": {"bar": "missed, with an error in a change of 37% (45% among films), against a bar of 15% and 90% for predicting no change", "least_change_taken_as_resolved": "57%"}, "Tauc gap": {"bar": "missed, with an error in a change of 23%, against a bar of 9% and 39% for predicting no change", "least_change_taken_as_resolved": "26%"}, "mean bond length": {"bar": "missed, with an error in a change of 2.7% among films, against a bar of 2% and 22% for predicting no change", "least_change_taken_as_resolved": "4%"}, "mean coordination number": {"bar": "missed, with an error in a change of 13% (15% among films), against a bar of 10% and 69% for predicting no change", "least_change_taken_as_resolved": "17%"}}}, "atoms_in_the_cell": {"O": 72, "Ta": 16, "Ti": 16}, "density_g_per_cm3": 6.187, "youngs_modulus_gpa": 84.818, "mean_coordination": 5.531, "mean_bond_length_angstrom": 1.931, "formation_energy_ev_per_atom": -3.135, "static_dielectric_constant": 26.879, "refractive_index": 2.273, "tauc_gap_ev": 4.078, "bulk_modulus_gpa": 73.004, "shear_modulus_gpa": 32.463, "electronic_dielectric_constant": 4.903, "hse06_gap_between_levels_at_gamma_ev": 4.118, "failures": [], "structure_from_the_learned_potential": {"cubic_cell_side_angstrom": 10.906, "positions_angstrom": {"O": [[10.048, 2.074, 7.439], [1.673, 0.885, 0.556], [9.867, 7.309, 4.723], [8.4, 4.629, 4.92], [0.005, 2.447, 10.461], [2.496, 9.017, 9.652], [7.053, 7.031, 4.671], [3.001, 5.38, 8.657], [9.075, 3.806, 1.033], [8.085, 7.764, 0.262], [0.643, 4.569, 9.218], [2.802, 3.296, 10.497], [7.554, 5.742, 7.086], [1.128, 0.796, 6.193], [0.324, 0.285, 9.388], [1.341, 2.328, 2.948], [3.38, 6.272, 0.599], [9.747, 6.016, 10.456], [5.73, 6.725, 8.396], [4.749, 8.412, 10.642], [6.772, 0.043, 6.751], [3.703, 7.913, 2.893], [5.777, 4.056, 2.921], [10.383, 0.708, 2.226], [1.287, 8.309, 1.23], [7.438, 8.323, 8.473], [1.015, 6.751, 7.52], [5.707, 3.544, 8.336], [2.839, 0.716, 8.766], [9.128, 10.48, 7.936], [7.77, 2.251, 2.982], [6.656, 5.807, 10.424], [7.723, 5.44, 2.693], [5.059, 9.868, 8.258], [2.292, 8.076, 5.153], [4.823, 0.618, 10.588], [2.009, 2.922, 7.819], [0.992, 4.593, 0.942], [2.526, 5.338, 5.824], [9.849, 9.563, 0.68], [10.792, 10.036, 4.706], [8.329, 10.89, 4.541], [3.31, 10.483, 6.035], [10.056, 6.767, 2.006], [10.339, 8.455, 9.41], [10.098, 2.115, 4.705], [6.993, 1.145, 9.002], [1.536, 6.199, 3.161], [7.677, 2.678, 6.51], [5.352, 8.354, 6.153], [10.623, 4.51, 3.641], [6.275, 8.216, 2.101], [4.718, 1.35, 6.997], [3.105, 2.529, 5.264], [3.154, 4.385, 3.374], [0.868, 9.481, 7.177], [7.025, 9.861, 10.352], [1.165, 6.863, 10.209], [5.683, 1.533, 4.554], [10.768, 4.452, 6.534], [4.85, 6.318, 4.255], [3.48, 10.072, 1.366], [6.915, 0.004, 1.79], [8.18, 8.714, 6.196], [4.033, 1.821, 2.498], [1.965, 10.834, 3.661], [5.711, 9.903, 4.238], [8.691, 1.052, 0.014], [5.5, 4.068, 5.376], [8.42, 4.045, 9.102], [6.515, 2.73, 0.556], [8.6, 8.862, 2.979]], "Ta": [[1.058, 8.246, 8.637], [6.618, 0.932, 0.051], [10.382, 0.502, 0.31], [9.874, 4.175, 10.281], [9.379, 5.95, 3.585], [1.343, 4.229, 2.719], [2.815, 1.52, 6.812], [9.403, 3.244, 5.971], [2.309, 5.217, 10.373], [2.926, 6.452, 4.334], [6.416, 7.701, 10.029], [3.14, 8.199, 1.109], [6.765, 5.022, 8.661], [4.554, 2.973, 4.038], [10.462, 7.619, 0.36], [1.503, 4.905, 7.397]], "Ti": [[3.963, 10.228, 9.55], [7.446, 3.614, 1.9], [1.796, 1.957, 9.906], [6.509, 5.172, 4.342], [5.64, 8.087, 3.739], [1.672, 9.748, 5.419], [7.441, 10.213, 8.342], [2.745, 0.659, 2.12], [6.346, 1.984, 7.472], [7.804, 9.157, 1.416], [0.25, 0.924, 3.797], [9.146, 9.133, 4.704], [7.014, 0.649, 3.623], [5.192, 10.168, 6.117], [6.945, 7.475, 6.703], [10.683, 0.419, 7.66]]}}, "structure_relaxed_by_dft": {"cubic_cell_side_angstrom": 10.891, "positions_angstrom": {"O": [[10.046, 2.082, 7.446], [1.666, 0.888, 0.55], [9.876, 7.335, 4.732], [8.387, 4.636, 4.918], [0.009, 2.424, 10.419], [2.476, 9.015, 9.665], [7.09, 7.024, 4.628], [3.017, 5.369, 8.652], [9.081, 3.787, 1.04], [8.122, 7.767, 0.246], [0.661, 4.566, 9.21], [2.828, 3.29, 10.491], [7.516, 5.713, 7.071], [1.109, 0.803, 6.148], [0.315, 0.243, 9.365], [1.333, 2.319, 2.965], [3.384, 6.258, 0.618], [9.735, 5.994, 10.446], [5.714, 6.719, 8.416], [4.727, 8.414, 10.617], [6.751, 0.041, 6.732], [3.725, 7.886, 2.888], [5.764, 4.028, 2.911], [10.358, 0.716, 2.23], [1.275, 8.294, 1.248], [7.417, 8.314, 8.477], [1.043, 6.75, 7.507], [5.689, 3.534, 8.353], [2.83, 0.713, 8.748], [9.109, 10.467, 7.903], [7.764, 2.258, 2.985], [6.648, 5.793, 10.447], [7.691, 5.43, 2.685], [5.05, 9.869, 8.238], [2.305, 8.059, 5.148], [4.81, 0.603, 10.591], [2.005, 2.922, 7.807], [0.974, 4.581, 0.934], [2.533, 5.32, 5.802], [9.85, 9.561, 0.677], [10.768, 10.02, 4.687], [8.321, 0.002, 4.585], [3.306, 10.47, 6.026], [10.018, 6.763, 2.012], [10.291, 8.428, 9.386], [10.073, 2.139, 4.703], [6.972, 1.136, 8.984], [1.54, 6.199, 3.138], [7.659, 2.666, 6.482], [5.345, 8.322, 6.145], [10.604, 4.534, 3.65], [6.254, 8.192, 2.017], [4.704, 1.369, 6.984], [3.086, 2.525, 5.252], [3.155, 4.382, 3.364], [0.861, 9.475, 7.152], [7.011, 9.838, 10.346], [1.163, 6.859, 10.196], [5.667, 1.498, 4.54], [10.748, 4.473, 6.546], [4.878, 6.299, 4.247], [3.466, 10.054, 1.382], [6.907, 0.009, 1.79], [8.157, 8.697, 6.216], [4.021, 1.804, 2.486], [1.957, 10.809, 3.67], [5.732, 9.853, 4.219], [8.674, 1.044, 0.009], [5.494, 4.034, 5.365], [8.424, 4.041, 9.073], [6.502, 2.749, 0.531], [8.569, 8.866, 2.981]], "Ta": [[1.042, 8.246, 8.627], [6.616, 0.942, 0.05], [10.381, 0.504, 0.31], [9.879, 4.161, 10.265], [9.343, 5.974, 3.607], [1.331, 4.225, 2.722], [2.803, 1.505, 6.794], [9.39, 3.261, 5.983], [2.312, 5.206, 10.368], [2.938, 6.442, 4.309], [6.411, 7.694, 10.042], [3.131, 8.186, 1.1], [6.757, 5.005, 8.677], [4.535, 2.96, 4.022], [10.44, 7.611, 0.361], [1.527, 4.902, 7.381]], "Ti": [[3.959, 10.21, 9.545], [7.444, 3.613, 1.888], [1.816, 1.971, 9.876], [6.499, 5.154, 4.328], [5.66, 8.061, 3.685], [1.663, 9.724, 5.392], [7.425, 10.196, 8.316], [2.722, 0.655, 2.125], [6.328, 1.992, 7.458], [7.793, 9.154, 1.407], [0.23, 0.93, 3.809], [9.116, 9.127, 4.716], [7.021, 0.651, 3.622], [5.182, 10.142, 6.096], [6.925, 7.455, 6.714], [10.666, 0.415, 7.638]]}}, "run_times": ["melt and quench on the learned potential PET-MAD-S 1.6 (with VASP's single points, to correct its pressure), 6 runs (104 atoms): 6,145 to 13,523 s each on 4 vCPUs (AMD EPYC, Intel Xeon).", "r²SCAN+rVV10 relaxation in VASP, 6 runs (104 atoms): 389 to 1,307 s each on 16 vCPUs (AMD EPYC, Intel Xeon).", "r²SCAN response to a field in VASP, 4 runs (104 atoms): 1,064 to 2,520 s each on 16 vCPUs (AMD EPYC).", "r²SCAN+rVV10 force constants in VASP, 4 runs (104 atoms): 626 to 996 s each on 16 vCPUs (AMD EPYC).", "r²SCAN+rVV10 elastic constants in VASP, 5 runs (104 atoms): 950 to 1,545 s each on 16 vCPUs (AMD EPYC).", "HSE06 levels in VASP, 4 runs (104 atoms): 251 to 397 s each on 16 vCPUs (AMD EPYC).", "r²SCAN optical spectrum in VASP, 4 runs (104 atoms): 522 to 839 s each on 16 vCPUs (AMD EPYC, Intel Xeon).", "r²SCAN+rVV10 elastic constants in VASP, with no result: 1,090 s on 16 vCPUs (AMD EPYC)."]}